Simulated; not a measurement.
{"formula": "Y3ZnS2", "space_group": "Immm", "property": "electric field gradients and quadrupole couplings", "method": {"name": "r²SCAN", "program": "dft", "known_error": "In our tests on 74 crystals, 83 quadrupole couplings of various elements lay typically 10% from the measured ones, and within 25% four times in five, though small ones can be far off."}, "notes": ["The gradients are for atoms at rest. Vzz is the tensor's principal value of largest size. A coupling is the size of eQVzz/h, for the isotope's tabulated quadrupole moment Q (Stone, IAEA, INDC(NDS)-0833, 2021). A site's number counts its element's sites in the structure's order."], "caution": "Some of these results are doubtful; see the notes after them.", "values": {"sites": {"Y1": {"Vzz_1e21_V_per_m2": -4.52, "asymmetry": 0.32}, "Y2": {"Vzz_1e21_V_per_m2": 2.96, "asymmetry": 0.44}, "Zn": {"Vzz_1e21_V_per_m2": 4.5, "asymmetry": 0.51, "Vzz_axis": "along a", "isotope": "67Zn", "quadrupole_coupling_size_MHz": 13.3, "highest_NQR_line_MHz": 3.8}, "S": {"Vzz_1e21_V_per_m2": -0.38, "asymmetry": 0.89, "isotope": "33S", "quadrupole_coupling_size_MHz": 0.632, "highest_NQR_line_MHz": 0.355}}}, "structure": {"cell": {"a": 3.884, "b": 5.649, "c": 12.241}, "sites": [["Y", "2a", 0, 0, 0], ["Y", "4i", 0, 0, 0.3269], ["Zn", "2d", 0.5, 0, 0.5], ["S", "4j", 0.5, 0, 0.1661]], "relaxed_in": "r²SCAN", "starting_structure": "a calculated one from the Alexandria database"}, "ground_state": {"method": "r²SCAN", "program": "dft", "energy_above_hull_meV_per_atom": 30, "magnetic_order": "none"}, "notes_on_the_results": {"notes": ["At Y1, Y2 and S, a coarser mesh of k-points may change the gradient by up to a quarter, or by 0.04 × 10²¹ V/m² where it is small.", "Where the asymmetry is near 1, Vzz's sign and axis say little."]}, "run_times": {"this_property": ["r²SCAN single point with electric field gradients, 2 runs (6 atoms): 9 s (1,536 k-points) and 12 s (3,000 k-points) on 16 vCPUs (AMD EPYC)."]}}